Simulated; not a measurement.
{"formula": "MnRhGa", "space_group": "P6_3/mmc", "property": "Bader charges", "method": {"name": "r²SCAN, with Bader's analysis of the density", "program": "our DFT code", "known_error": "In our tests on over 100 crystals, our DFT code's and VASP's mean charges of an element differed by 0.01 e in the median, and by about 0.3 e at most, in perchlorates, where our DFT code's match a calculation with all the electrons."}, "notes": ["A Bader charge is not an oxidation state: in a salt it's usually smaller, and in an alloy it also counts how the atoms share the space.", "Our own script averages the atoms' charges, and gives any maximum of the density on a bond between two like atoms of a non-metal or metalloid to those atoms.", "Electrons between the atoms, as in an electride, count as an atom's unless the density has a maximum there.", "The remaining notes are on the crystal's structure and ground state.", "r²SCAN can give a metal moments that are too large, or that the real one lacks, and can choose the wrong order.", "r²SCAN's large moments on Mn made several metals' volumes over 5% too large in our tests."], "caution": "The crystal's structure or ground state is in some doubt; see the notes after the results.", "values": {"mean_charges_e": {"Mn": 0.71, "Rh": -0.96, "Ga": 0.25}, "mean_basin_volumes_Å3": {"Mn": 11.4, "Rh": 18.3, "Ga": 12.8}}, "structure": {"cell": {"a": 4.286, "c": 5.347}, "sites": [["Mn", "2a", 0, 0, 0], ["Rh", "2c", "1/3", "2/3", 0.25], ["Ga", "2d", "1/3", "2/3", 0.75]], "relaxed_in": "r²SCAN", "starting_structure": "a calculated one from the Alexandria database"}, "ground_state": {"method": "r²SCAN", "program": "our DFT code", "energy_above_hull_meV_per_atom": 8, "magnetic_order": "ferromagnetic", "kind_of_order_is_decided_in_this_method": false}, "notes_on_the_results": {"notes": ["The remaining notes are on the crystal's structure and ground state.", "The magnetic order is undecided, since the lowest states are too close to rank with confidence."]}, "run_times": {"this_property": ["Our DFT code, r²SCAN single point with Bader charges (6 atoms, 1,440 k-points, spin-polarised): 55 s on 4 vCPUs (AMD EPYC)."]}}